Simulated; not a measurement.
{"material": "amorphous SiO₂/largely crystalline HfO₂ with an oxide layer of 75% V and 25% Zr", "family": "dipole layers between amorphous silica and largely crystalline hafnia", "design": {"dopant": "Zr", "codopant": "V", "share": 75}, "added_cations_1e14_per_cm2": {"V": 5.44, "Zr": 1.81}, "method": "Learned potentials made this structure. NEP89 quenched the two films, and PET-MAD relaxed them, and then, with every mass set to 25 u, melted the middle of the stack at 5000 K, held it at 3200 K for 4.5 ps, cooled it to 1400 K in 9 ps and then to 100 K, and relaxed it. r²SCAN at 500 eV (PAW, Γ point, dipole correction) then relaxed it for up to 12 steps, towards 0.12 eV/Å. Atoms tagged 0 stayed where the potentials put them, and those tagged 2 moved as one body. The undoped stacks' and crystalline oxides' values were calculated beforehand in the DFT code, with the same PAW files. A threshold shift is the vacuum step of a blank, which is the same stack with a layer of HfO₂, less this stack's.", "check_against_measurements": "This method missed its check: for six elements, differences between mean shifts were 0.32 V off, where 0.25 was allowed and predicting no change gives 0.44. That supports a large change's direction, and not its size. The other quantities are unchecked. No measured shift was compared for V. No measured shift was compared for Zr.", "limits": "There is no silicon channel, gate metal or fixed charge, and the layer was put at the interface by hand. The potentials have no explicit long-range electrostatics. PET-MAD's energies favour large dipoles more than r²SCAN's do, so it probably exaggerates differences between layers. The slab's free faces can set its gap. The melt's height is fixed by an assumed volume for each oxide, which the added thickness mostly repeats.", "note": "This is one small glass. Its step scatters from glass to glass by 0.6 to 1.2 V, depending on the layer, so only the mean of many is a prediction. A state's shares are as the DFT code divides it among the atoms, and another division would give other shares.", "zero_of_the_shifts": "The blank only adds HfO₂ to HfO₂, which should shift nothing, yet its vacuum step lies 0.26 ± 0.05 V from that of the stack with no layer, for an unknown cause. So the zero of these shifts is unsure by about that much, and those from the blank were mostly more negative than the measured ones. This layer's mean shift is negative from the blank and positive from the stack with no layer, so the calculation doesn't show which way it moves a threshold.", "threshold_shift_of_all_cells_V": {"mean": -0.141, "standard_error": 0.065, "cells": 125, "mean_from_the_stack_with_no_layer": 0.126}, "r2SCAN": {"vacuum_step_hafnia_less_silica_eV": -2.044, "slab_gap_eV": 2.449, "highest_filled_state_shares": {"O": 0.96, "Si": 0.04, "Hf": 0.0, "V": 0.0, "Zr": 0.0}, "lowest_empty_state_shares": {"O": 0.23, "Si": 0.0, "Hf": 0.01, "V": 0.75, "Zr": 0.01}, "threshold_shift_V": 0.342, "largest_force_left_eV_per_angstrom": 0.118, "dopants": {"V": {"effective_coordination_number": 3.68, "oxygen_bond_angstrom": 1.712, "share_of_its_oxygens_on_Si": 0.22, "share_of_its_oxygens_on_Hf": 0.43}, "Zr": {"effective_coordination_number": 6.52, "oxygen_bond_angstrom": 2.154, "share_of_its_oxygens_on_Si": 0.0, "share_of_its_oxygens_on_Hf": 0.77}}, "Si_O_Si_bridges": 45, "oxygens_on_one_Si": 6, "O_O_bonds": 0}, "structure_from_the_learned_potentials": {"cell_angstrom": [10.5, 10.5, 30.0], "elements": "O O O O O Si Si Si Si O Si Si O O O O O O O O Si Si O O Si Si O O O O Si O O Si Si O O Si O O Si Si Si Si O Si O O O O O O Si Si O O O Si O O O O O Si O O O O O Si O O Hf O Hf Hf Hf Hf O O O O O O O O O O O Hf O O O O O O O O O O O O O O Hf Hf Hf O O O O O Hf Hf Hf O O O O O Hf Hf Hf Hf Hf Hf O Hf O Hf Hf O O O O O Hf Hf O O Hf O O O O V O O O O O O O Zr O O O O O V O V O O V V O V O O Zr", "tags": "011010011110010011100101011000111100001111111011100001110000000000111001221111211121211221222121121212211212212121211212122122221122111121222112111111111111111111111111111", "positions_angstrom": [[1.5, 6.109, 8.731], [0.663, 0.625, 11.901], [10.307, 8.923, 10.913], [9.453, 1.032, 5.404], [8.148, 7.288, 12.492], [4.208, 8.184, 6.409], [9.647, 2.476, 6.199], [7.775, 5.807, 11.977], [0.539, 7.667, 11.614], [4.177, 9.473, 10.969], [8.165, 4.491, 9.517], [3.072, 6.487, 8.598], [7.533, 4.379, 8.1], [8.913, 4.695, 12.314], [8.498, 3.562, 5.785], [2.8, 2.696, 7.723], [2.104, 1.63, 9.947], [0.345, 3.065, 11.611], [4.441, 7.217, 12.433], [9.347, 2.106, 7.762], [7.524, 4.675, 6.514], [9.473, 3.181, 12.515], [7.769, 8.031, 7.843], [2.852, 2.216, 12.342], [6.704, 9.218, 7.873], [10.452, 6.265, 8.968], [3.914, 4.528, 12.865], [3.265, 4.152, 5.639], [8.193, 6.123, 6.129], [9.105, 8.671, 5.603], [1.527, 1.92, 11.444], [5.558, 2.728, 12.016], [9.244, 0.565, 9.938], [6.905, 2.165, 11.311], [9.963, 10.041, 5.915], [0.976, 9.902, 5.396], [5.645, 8.907, 6.688], [2.952, 1.328, 8.588], [6.342, 0.737, 10.75], [1.472, 10.354, 20.969], [4.879, 5.814, 13.095], [3.661, 7.92, 11.205], [9.843, 10.382, 11.307], [4.214, 2.924, 12.911], [9.704, 4.82, 9.045], [2.338, 2.895, 6.166], [8.791, 10.105, 12.528], [3.778, 6.824, 10.012], [7.639, 5.77, 10.364], [3.351, 7.867, 7.762], [0.69, 3.065, 6.034], [9.98, 10.101, 7.538], [4.397, 5.188, 6.277], [5.197, 10.332, 10.02], [5.947, 9.119, 9.278], [4.543, 2.319, 14.395], [5.934, 4.643, 6.074], [2.359, 10.478, 6.011], [3.961, 5.355, 7.845], [3.424, 9.337, 5.589], [2.252, 0.192, 7.643], [2.692, 1.472, 5.416], [4.458, 0.77, 8.851], [8.807, 7.499, 6.736], [10.143, 7.243, 7.599], [4.354, 6.725, 5.662], [10.436, 6.591, 10.565], [8.243, 2.116, 12.256], [7.538, 3.141, 10.172], [9.003, 0.622, 8.319], [7.481, 0.161, 7.889], [2.103, 8.024, 11.519], [3.921, 5.1, 24.175], [5.071, 3.349, 24.6], [5.484, 6.799, 19.225], [5.838, 3.434, 19.0], [0.034, 6.752, 15.097], [0.312, 10.374, 19.185], [10.321, 3.359, 24.604], [9.304, 10.437, 20.659], [6.761, 3.334, 20.901], [1.902, 3.398, 20.866], [2.629, 3.357, 24.551], [9.3, 6.922, 20.731], [5.392, 5.1, 22.786], [9.486, 8.674, 18.976], [10.149, 7.23, 17.08], [5.391, 8.602, 22.784], [10.318, 10.358, 24.599], [8.101, 8.608, 20.5], [7.876, 10.356, 24.549], [7.918, 8.606, 22.592], [5.392, 1.604, 22.781], [7.122, 8.016, 18.813], [2.626, 10.354, 24.547], [9.556, 1.623, 18.719], [1.884, 5.815, 18.709], [2.67, 1.609, 22.592], [3.997, 10.377, 20.604], [2.669, 8.608, 22.587], [4.638, 0.861, 17.039], [5.068, 10.353, 24.596], [5.066, 6.851, 24.599], [6.732, 10.324, 20.718], [2.733, 5.091, 17.074], [1.257, 10.359, 23.074], [2.741, 1.54, 20.413], [7.92, 5.105, 22.594], [10.317, 6.855, 24.6], [4.023, 6.878, 20.65], [7.875, 6.859, 24.55], [6.724, 6.851, 20.987], [6.51, 3.353, 23.074], [8.222, 1.635, 20.49], [1.26, 3.359, 23.076], [4.266, 4.675, 19.312], [4.55, 8.597, 15.727], [7.921, 1.608, 22.593], [5.727, 3.281, 16.946], [7.878, 3.356, 24.551], [2.73, 5.239, 20.497], [3.919, 8.602, 24.172], [9.169, 8.606, 24.177], [8.22, 5.196, 20.504], [6.506, 6.852, 23.075], [9.172, 5.105, 24.178], [2.625, 6.858, 24.542], [3.924, 1.602, 24.175], [1.461, 6.865, 20.942], [0.234, 7.032, 19.167], [6.508, 10.354, 23.074], [0.141, 8.608, 22.787], [4.52, 1.967, 19.498], [8.208, 1.625, 15.848], [1.551, 8.682, 18.978], [4.577, 8.676, 18.943], [9.173, 1.608, 24.179], [2.979, 8.652, 20.42], [0.142, 1.611, 22.788], [2.67, 5.102, 22.59], [1.255, 6.856, 23.071], [9.651, 10.27, 17.119], [9.284, 3.374, 20.393], [0.141, 5.107, 22.785], [4.89, 6.018, 14.694], [4.557, 2.305, 16.187], [9.064, 8.386, 15.015], [7.142, 10.145, 17.383], [7.058, 1.675, 18.782], [6.36, 5.412, 12.611], [6.882, 5.203, 18.974], [1.76, 1.152, 18.79], [0.886, 3.676, 17.735], [8.421, 8.422, 17.108], [9.712, 5.244, 18.982], [3.149, 3.182, 16.589], [8.753, 3.598, 17.228], [7.29, 3.763, 14.682], [9.84, 2.948, 14.086], [5.214, 7.188, 15.961], [4.408, 6.323, 17.359], [9.934, 3.54, 18.443], [6.889, 7.293, 16.324], [9.333, 5.259, 15.199], [8.717, 3.612, 15.308], [8.337, 0.914, 17.309], [1.774, 5.96, 15.671], [8.182, 8.75, 13.487], [0.299, 7.279, 13.165], [6.709, 9.114, 13.895], [5.389, 0.074, 19.027]]}, "structure_after_r2SCAN": {"cell_angstrom": [10.5, 10.5, 30.0], "elements": "O O O O O Si Si Si Si O Si Si O O O O O O O O Si Si O O Si Si O O O O Si O O Si Si O O Si O O Si Si Si Si O Si O O O O O O Si Si O O O Si O O O O O Si O O O O O Si O O Hf O Hf Hf Hf Hf O O O O O O O O O O O Hf O O O O O O O O O O O O O O Hf Hf Hf O O O O O Hf Hf Hf O O O O O Hf Hf Hf Hf Hf Hf O Hf O Hf Hf O O O O O Hf Hf O O Hf O O O O V O O O O O O O Zr O O O O O V O V O O V V O V O O Zr", "tags": "011010011110010011100101011000111100001111111011100001110000000000111001221111211121211221222121121212211212212121211212122122221122111121222112111111111111111111111111111", "positions_angstrom": [[1.5, 6.109, 8.731], [0.625, 0.732, 11.904], [10.263, 9.061, 10.816], [9.453, 1.032, 5.404], [8.055, 7.441, 12.456], [4.208, 8.184, 6.409], [9.647, 2.476, 6.199], [7.694, 5.98, 11.867], [0.486, 7.832, 11.567], [4.162, 9.542, 10.938], [8.121, 4.601, 9.521], [3.072, 6.487, 8.598], [7.533, 4.379, 8.1], [8.835, 4.867, 12.203], [8.498, 3.562, 5.785], [2.8, 2.696, 7.723], [2.099, 1.666, 9.952], [0.259, 3.16, 11.585], [4.345, 7.372, 12.449], [9.347, 2.106, 7.762], [7.524, 4.675, 6.514], [9.392, 3.365, 12.485], [7.769, 8.031, 7.843], [2.759, 2.412, 12.337], [6.704, 9.218, 7.873], [10.454, 6.304, 8.978], [3.848, 4.722, 12.891], [3.265, 4.152, 5.639], [8.193, 6.123, 6.129], [9.105, 8.671, 5.603], [1.47, 2.033, 11.417], [5.462, 2.831, 12.055], [9.215, 0.703, 9.928], [6.824, 2.297, 11.348], [9.963, 10.041, 5.915], [0.976, 9.902, 5.396], [5.645, 8.907, 6.688], [2.952, 1.328, 8.588], [6.305, 0.854, 10.769], [1.244, 11.024, 20.915], [4.85, 5.985, 13.075], [3.608, 8.012, 11.169], [9.82, 10.507, 11.264], [4.114, 3.117, 12.904], [9.683, 4.873, 9.1], [2.338, 2.895, 6.166], [8.712, 10.265, 12.434], [3.749, 6.859, 10.026], [7.597, 5.955, 10.253], [3.351, 7.867, 7.762], [0.69, 3.065, 6.034], [9.98, 10.101, 7.538], [4.397, 5.188, 6.277], [5.218, 10.386, 10.025], [5.99, 9.167, 9.309], [4.401, 2.595, 14.432], [5.934, 4.643, 6.074], [2.359, 10.478, 6.011], [3.961, 5.355, 7.845], [3.424, 9.337, 5.589], [2.252, 0.192, 7.643], [2.692, 1.472, 5.416], [4.458, 0.77, 8.851], [8.807, 7.499, 6.736], [10.143, 7.243, 7.599], [4.354, 6.725, 5.662], [10.422, 6.703, 10.559], [8.162, 2.283, 12.304], [7.431, 3.312, 10.237], [9.003, 0.622, 8.319], [7.481, 0.161, 7.889], [2.05, 8.15, 11.456], [3.701, 5.78, 24.119], [4.851, 4.029, 24.544], [5.284, 7.508, 19.096], [5.594, 4.07, 18.929], [-0.059, 7.249, 15.108], [0.103, 11.026, 19.141], [10.101, 4.039, 24.548], [9.088, 11.083, 20.63], [6.527, 4.025, 20.836], [1.664, 4.06, 20.827], [2.409, 4.037, 24.494], [9.08, 7.575, 20.665], [5.172, 5.781, 22.73], [9.272, 9.344, 18.909], [9.945, 7.853, 17.044], [5.17, 9.282, 22.727], [10.098, 11.038, 24.542], [7.899, 9.27, 20.448], [7.656, 11.036, 24.493], [7.698, 9.286, 22.536], [5.172, 2.284, 22.725], [6.921, 8.699, 18.755], [2.406, 11.034, 24.49], [9.334, 2.239, 18.714], [1.633, 6.462, 18.666], [2.45, 2.289, 22.535], [3.759, 11.024, 20.562], [2.448, 9.288, 22.53], [4.386, 1.396, 17.099], [4.848, 11.033, 24.54], [4.846, 7.531, 24.542], [6.52, 10.999, 20.695], [2.588, 5.62, 17.134], [1.036, 11.039, 23.017], [2.508, 2.206, 20.365], [7.699, 5.785, 22.538], [10.097, 7.535, 24.544], [3.819, 7.499, 20.527], [7.654, 7.539, 24.493], [6.503, 7.53, 20.914], [6.29, 4.033, 23.018], [7.991, 2.273, 20.442], [1.04, 4.039, 23.019], [3.91, 5.22, 19.133], [4.191, 8.877, 15.286], [7.701, 2.288, 22.537], [5.493, 3.83, 16.878], [7.658, 4.036, 24.494], [2.5, 5.898, 20.434], [3.699, 9.282, 24.116], [8.949, 9.286, 24.121], [7.957, 5.865, 20.435], [6.286, 7.532, 23.018], [8.952, 5.785, 24.122], [2.405, 7.538, 24.486], [3.704, 2.282, 24.118], [1.252, 7.539, 20.889], [0.007, 7.682, 19.096], [6.287, 11.034, 23.018], [-0.079, 9.288, 22.731], [4.305, 2.618, 19.505], [7.968, 2.187, 15.726], [1.336, 9.33, 18.927], [4.34, 9.344, 18.878], [8.953, 2.288, 24.122], [2.758, 9.288, 20.362], [-0.078, 2.291, 22.731], [2.45, 5.783, 22.533], [1.035, 7.537, 23.014], [9.463, 10.946, 17.023], [9.045, 4.041, 20.331], [-0.08, 5.787, 22.729], [5.001, 6.263, 14.667], [4.318, 2.81, 16.182], [8.855, 8.785, 14.948], [6.976, 10.82, 17.357], [6.824, 2.334, 18.741], [6.259, 5.564, 12.438], [6.603, 5.855, 18.906], [1.54, 1.814, 18.739], [0.681, 4.297, 17.776], [8.234, 9.084, 17.025], [9.42, 5.898, 18.885], [2.914, 3.72, 16.482], [8.539, 4.077, 17.183], [7.238, 4.353, 14.581], [9.743, 3.291, 14.076], [5.02, 7.632, 15.778], [4.232, 6.934, 17.275], [9.699, 4.183, 18.433], [6.606, 8.045, 16.297], [9.395, 5.656, 15.232], [8.626, 4.063, 15.24], [8.149, 1.589, 17.246], [1.698, 6.551, 15.727], [8.025, 8.956, 13.37], [0.186, 7.605, 13.14], [6.529, 9.346, 13.664], [5.16, 0.73, 19.019]]}, "run_times": ["melt and quench of 2 cells with the learned potential PET-MAD, 64 runs (171 atoms): 2,370 to 6,006 s each on 4 vCPUs (AMD EPYC, Intel Xeon).", "r²SCAN relaxation, 128 runs (171 atoms): 114 to 1,258 s each on 16 vCPUs (AMD EPYC, Intel Xeon).", "HSE06 single point, 3 runs (171 atoms): 1,173 to 1,382 s each on 16 vCPUs (Intel Xeon)."]}